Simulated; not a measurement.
{"material": "amorphous Nb₀.₈Al₀.₂O₂.₃ on GaN", "family": "amorphous insulators on GaN and silicon carbide", "design": {"channel": "GaN", "host": "Nb", "guest": "Al", "share": 0.2, "nitrogen": 0}, "what": "one cell of amorphous Nb₀.₈Al₀.₂O₂.₃", "formula": "Al6Nb24O69", "method": "Quenched from the melt with the learned potential PET-MAD, which also gave the vibrations, and relaxed with its cell in r²SCAN (our DFT code). The gap with vibrations is from one snapshot, so its difference from the gap at rest is noisy. A gap is at Γ. It passes over one filled level for every 20 anions, and up to as many empty ones that are spread over fewer than ten atoms. Our DFT code is version 0.2.0, and VASP is version 6.6.1, in our patched build r10. PET-MAD gives forces in two ways, as the gradient of its energy and by a quicker direct prediction, which needn't agree with it. This cell was quenched with the gradient, and the glasses in the method's own check against measurements with the direct forces. The optical permittivity is from r²SCAN in VASP.", "check_against_measurements": {"summary": "Barriers for holes were compared with 18 photoemission values from three groups, mostly of simple oxides on GaN. A change of insulator within one group's values was 0.63 eV off, against 1.03 eV for predicting no change, but among the metal oxides alone it was hardly better than predicting no change. Barriers for electrons failed the same check (1.6 eV off, no better than no change), and oxynitrides, the interface's own dipole and the other properties are unchecked.", "properties": {"barrier for holes": {"bar": "missed, with an error in a change of 0.63 eV, where 0.5 was allowed and predicting no change gives 1.03", "least_change_taken_as_resolved": "0.65 eV"}}, "failed": {"barrier for electrons": "an error in a change of 1.63 eV, against a bar of 0.50 and 1.60 for predicting no change"}}, "known_limit": "Against 12 measured cases on GaN and SiC, ten of this method's conduction edges were within about 0.8 eV, as often high as low. MgO's was about 3 eV too low, and that of an oxide of Al and Ti 1.5 eV too high. So a change in the barrier for electrons between insulators was no better than predicting none.", "caveats": ["By our own rule, a cell is partly crystallised if its cations' strongest Bragg peak is over half a perfect crystal's. Glassy ones have 0.15 to 0.4 of it, and some lie between.", "The hybrid's gaps of these glasses can miss those of real films by about 2 eV either way. Silica's is 9.9 eV against a measured 8.9 (Afanas'ev and Stesmans, 2000), and MgO's barriers on GaN are 2.3 eV for holes and 0.1 for electrons, against a measured 1.2 and 2.8 (Supardan and colleagues, 2019)."], "quench_ps": 14.1, "partly_crystallised": false, "density_g_cm3": 3.523, "optical_permittivity_zz": 3.544, "gap_ev": {"r2scan": 3.583, "hse06": 4.634, "dielectric_dependent_pbe0": 5.698, "dielectric_dependent_pbe0_with_vibrations": 5.587}, "cations": {"Al": {"anions_around": 4.333, "median_bond_angstrom": 1.789}, "Nb": {"anions_around": 5.25, "median_bond_angstrom": 1.929}}, "largest_force_left_ev_angstrom": 0.035, "structure_from_learned_potential": {"lattice_angstrom": [[11.915, 0.0, 0.0], [0.0, 11.915, 0.0], [0.0, 0.0, 11.915]], "sites_fractional": [["O", 0.0113, 0.911, 0.988], ["Nb", 0.5598, 0.0146, 0.5178], ["Nb", 0.9691, 0.6253, 0.6214], ["O", 0.7303, 0.5067, 0.029], ["O", 0.4292, 0.9573, 0.6145], ["O", 0.8177, 0.1421, 0.2349], ["O", 0.3746, 0.7457, 0.1312], ["Al", 0.1227, 0.1982, 0.3814], ["O", 0.1504, 0.076, 0.9053], ["O", 0.3994, 0.0109, 0.8401], ["Nb", 0.2746, 0.9674, 0.6232], ["O", 0.0376, 0.0979, 0.1229], ["O", 0.3211, 0.6461, 0.7078], ["O", 0.8893, 0.7233, 0.0639], ["O", 0.2379, 0.4635, 0.9651], ["Nb", 0.8686, 0.864, 0.0045], ["O", 0.0122, 0.1174, 0.4471], ["O", 0.4213, 0.2952, 0.5522], ["Nb", 0.1983, 0.1825, 0.8065], ["O", 0.8423, 0.3627, 0.2113], ["O", 0.9587, 0.8726, 0.4793], ["Nb", 0.6145, 0.7796, 0.6527], ["O", 0.9621, 0.6522, 0.4719], ["O", 0.0284, 0.7685, 0.2566], ["Nb", 0.9148, 0.7692, 0.3619], ["O", 0.2475, 0.9717, 0.4738], ["O", 0.0164, 0.4202, 0.8785], ["O", 0.4564, 0.0649, 0.4199], ["Nb", 0.5243, 0.9419, 0.8612], ["O", 0.7475, 0.7054, 0.6548], ["Nb", 0.0969, 0.5166, 0.9657], ["O", 0.2333, 0.1332, 0.318], ["O", 0.3773, 0.9359, 0.256], ["O", 0.5068, 0.387, 0.9814], ["O", 0.5346, 0.634, 0.6304], ["O", 0.5047, 0.7851, 0.7892], ["O", 0.4815, 0.2854, 0.7756], ["Nb", 0.9279, 0.2749, 0.8661], ["O", 0.3219, 0.756, 0.5139], ["O", 0.2698, 0.1202, 0.6789], ["O", 0.8754, 0.1109, 0.8644], ["Nb", 0.698, 0.521, 0.6357], ["Al", 0.3228, 0.0305, 0.3568], ["O", 0.8571, 0.5123, 0.6531], ["O", 0.432, 0.5131, 0.8228], ["Nb", 0.7743, 0.0193, 0.7915], ["Nb", 0.1753, 0.7008, 0.7449], ["O", 0.8391, 0.0369, 0.6436], ["Nb", 0.5985, 0.5146, 0.938], ["O", 0.5963, 0.988, 0.2021], ["O", 0.6375, 0.9298, 0.7125], ["Nb", 0.392, 0.3667, 0.8702], ["O", 0.8079, 0.8783, 0.8546], ["O", 0.2179, 0.9151, 0.0649], ["Nb", 0.2517, 0.7662, 0.0474], ["O", 0.0953, 0.6451, 0.8715], ["O", 0.5711, 0.7621, 0.2513], ["O", 0.6423, 0.0591, 0.8716], ["O", 0.9824, 0.5206, 0.0888], ["O", 0.5896, 0.8414, 0.5127], ["Nb", 0.8208, 0.501, 0.1643], ["Nb", 0.6341, 0.6416, 0.3517], ["O", 0.0135, 0.7528, 0.6966], ["Nb", 0.9471, 0.2152, 0.1735], ["O", 0.2976, 0.7266, 0.9], ["Al", 0.1105, 0.0106, 0.0297], ["O", 0.0442, 0.2716, 0.2773], ["Nb", 0.3925, 0.6314, 0.5384], ["Al", 0.5393, 0.271, 0.64], ["O", 0.0896, 0.0023, 0.6424], ["Al", 0.4208, 0.6642, 0.8336], ["Nb", 0.7421, 0.0074, 0.2617], ["Nb", 0.2817, 0.3547, 0.5741], ["O", 0.6873, 0.0228, 0.4108], ["O", 0.1723, 0.287, 0.4908], ["O", 0.9279, 0.277, 0.0278], ["O", 0.2899, 0.2495, 0.9179], ["Nb", 0.9723, 0.0116, 0.5523], ["O", 0.7575, 0.7352, 0.3802], ["O", 0.6358, 0.3812, 0.6227], ["Nb", 0.4898, 0.8695, 0.1749], ["O", 0.7867, 0.9552, 0.0928], ["O", 0.2619, 0.348, 0.7301], ["O", 0.8526, 0.9045, 0.2907], ["O", 0.6862, 0.5562, 0.4832], ["Al", 0.9981, 0.6632, 0.1534], ["O", 0.8075, 0.3254, 0.8052], ["O", 0.6618, 0.5332, 0.7979], ["O", 0.6797, 0.5404, 0.2449], ["O", 0.5214, 0.6432, 0.9588], ["O", 0.4844, 0.6166, 0.4073], ["O", 0.2201, 0.8492, 0.7191], ["O", 0.1137, 0.5742, 0.6489], ["O", 0.1369, 0.6638, 0.0891], ["O", 0.0548, 0.2333, 0.7672], ["O", 0.8955, 0.6105, 0.2566], ["O", 0.5125, 0.8926, 0.0125], ["O", 0.5927, 0.1383, 0.6063], ["O", 0.2986, 0.5018, 0.5201]]}, "structure_after_r2scan": {"lattice_angstrom": [[10.948, 0.344, 0.191], [0.344, 12.33, -0.054], [0.191, -0.054, 12.221]], "sites_fractional": [["O", 0.0824, 0.9009, 0.0304], ["Nb", 0.602, 0.0225, 0.5308], ["Nb", 0.9637, 0.5909, 0.5804], ["O", 0.7431, 0.5099, 0.0156], ["O", 0.4816, 0.9755, 0.6563], ["O", 0.8218, 0.1429, 0.2386], ["O", 0.3592, 0.7456, 0.1411], ["Al", 0.1037, 0.1983, 0.4113], ["O", 0.1561, 0.0857, 0.9177], ["O", 0.3766, 0.9643, 0.8446], ["Nb", 0.3126, 0.9759, 0.6778], ["O", 0.0645, 0.1094, 0.1306], ["O", 0.3276, 0.6475, 0.7113], ["O", 0.8897, 0.7548, 0.0448], ["O", 0.2385, 0.4753, 0.9441], ["Nb", 0.9118, 0.8949, 0.0102], ["O", 0.9805, 0.1205, 0.4597], ["O", 0.3826, 0.2942, 0.5638], ["Nb", 0.1873, 0.1984, 0.8245], ["O", 0.8557, 0.3729, 0.1992], ["O", 0.9564, 0.8665, 0.4536], ["Nb", 0.6506, 0.7629, 0.6646], ["O", 0.9726, 0.6305, 0.4369], ["O", 0.042, 0.7531, 0.2439], ["Nb", 0.9177, 0.7602, 0.3505], ["O", 0.2857, 0.954, 0.5329], ["O", 0.9891, 0.437, 0.8785], ["O", 0.4782, 0.0437, 0.44], ["Nb", 0.5277, 0.9073, 0.8688], ["O", 0.7856, 0.6703, 0.6233], ["Nb", 0.0883, 0.5396, 0.9386], ["O", 0.2271, 0.115, 0.3757], ["O", 0.3698, 0.9197, 0.2956], ["O", 0.5167, 0.3878, 0.9709], ["O", 0.5441, 0.6427, 0.6146], ["O", 0.5088, 0.7686, 0.7816], ["O", 0.4723, 0.2787, 0.7748], ["Nb", 0.895, 0.3029, 0.8807], ["O", 0.233, 0.72, 0.5472], ["O", 0.2633, 0.1223, 0.7017], ["O", 0.8312, 0.1536, 0.8291], ["Nb", 0.6869, 0.5106, 0.6084], ["Al", 0.3279, 0.0122, 0.4039], ["O", 0.8568, 0.4712, 0.5986], ["O", 0.4423, 0.5045, 0.8114], ["Nb", 0.7761, 0.0246, 0.7902], ["Nb", 0.1672, 0.724, 0.7032], ["O", 0.7842, 0.0163, 0.6317], ["Nb", 0.6206, 0.4991, 0.9065], ["O", 0.5879, 0.9876, 0.2072], ["O", 0.6962, 0.8625, 0.7741], ["Nb", 0.3898, 0.3717, 0.8739], ["O", 0.8912, 0.9297, 0.8628], ["O", 0.2915, 0.9394, 0.0791], ["Nb", 0.2469, 0.7869, 0.0418], ["O", 0.1012, 0.6465, 0.8293], ["O", 0.5687, 0.7665, 0.2386], ["O", 0.6225, 0.0385, 0.8611], ["O", 0.9808, 0.5374, 0.0742], ["O", 0.6375, 0.857, 0.5517], ["Nb", 0.8108, 0.5076, 0.1541], ["Nb", 0.6238, 0.6466, 0.3443], ["O", 0.0072, 0.724, 0.6483], ["Nb", 0.9502, 0.2195, 0.1815], ["O", 0.3171, 0.7379, 0.9137], ["Al", 0.1622, 0.0249, 0.0468], ["O", 0.041, 0.2628, 0.2941], ["Nb", 0.3795, 0.6349, 0.5451], ["Al", 0.5171, 0.2752, 0.6359], ["O", 0.0388, 0.9939, 0.6412], ["Al", 0.4268, 0.6532, 0.8322], ["Nb", 0.7434, 0.0051, 0.2525], ["Nb", 0.2385, 0.3768, 0.5905], ["O", 0.7281, 0.0208, 0.4112], ["O", 0.1348, 0.2998, 0.5103], ["O", 0.9232, 0.2643, 0.0232], ["O", 0.2789, 0.265, 0.9312], ["Nb", 0.9364, 0.0019, 0.537], ["O", 0.7455, 0.7314, 0.3901], ["O", 0.6094, 0.3852, 0.6153], ["Nb", 0.4657, 0.8696, 0.1791], ["O", 0.813, 0.9923, 0.0865], ["O", 0.2364, 0.3506, 0.741], ["O", 0.8337, 0.8766, 0.2611], ["O", 0.6647, 0.5418, 0.4566], ["Al", 0.9898, 0.6731, 0.1329], ["O", 0.746, 0.362, 0.8528], ["O", 0.6763, 0.5497, 0.7672], ["O", 0.6565, 0.5422, 0.2323], ["O", 0.5365, 0.626, 0.9434], ["O", 0.4616, 0.6693, 0.4116], ["O", 0.2105, 0.861, 0.737], ["O", 0.1086, 0.5166, 0.6117], ["O", 0.1284, 0.6776, 0.0485], ["O", 0.031, 0.2433, 0.7855], ["O", 0.8705, 0.632, 0.2297], ["O", 0.5309, 0.8763, 0.0151], ["O", 0.6016, 0.1569, 0.5974], ["O", 0.3351, 0.4979, 0.5253]]}, "run_times": ["r²SCAN and HSE06 on the channel's crystal in our DFT code (4 atoms): 11 s on 16 vCPUs (Intel Xeon).", "melt and quench of the insulator on the channel with PET-MAD, 10 runs (276 atoms): 910 to 1,704 s each on 16 vCPUs (AMD EPYC, Intel Xeon).", "r²SCAN relaxation of the stack in our DFT code, 10 runs (366 atoms): 404 to 1,589 s each on 16 vCPUs (AMD EPYC, Intel Xeon).", "melt, quench and vibrations of the glass with PET-MAD, on its energy's gradient, 6 runs (99 atoms): 1,696 to 2,313 s each on 4 vCPUs (Intel Xeon).", "r²SCAN relaxation of the glass in our DFT code, 6 runs (99 atoms): 144 to 1,518 s each on 16 vCPUs (AMD EPYC, Intel Xeon).", "levels of the glass in our DFT code, once with HSE06 and twice with dielectric-dependent PBE0, 6 runs (99 atoms): 218 to 485 s each on 16 vCPUs (AMD EPYC, Intel Xeon)."]}